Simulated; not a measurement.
{"formula": "Pb5Zr4TiO15", "space_group": "Cm", "property": "point defect", "of": {"defect": "O vacancy", "site": ["O", "4b", 0.1637, 0.2364, 0.1196]}, "method": {"name": "r²SCAN supercell at one k-point, searched from several starting structures in PBEsol, corrected for its size, and set against HSE06's band edges", "program": "VASP 6.6.1, with our DFT code for the band edges and the permittivity, and pydefect 0.10.1 for the correction", "known_error": "Seven anion vacancies' levels were 0.6 eV from measured ones on average; formation energies were 0.5 eV off for Schottky and Frenkel pairs, nearly all in halides, and a like calculation of neutral oxygen vacancies was 0.8 eV off."}, "notes": ["In such a compound of Pb and Ti, HSE06's gap may be too wide as well as too narrow, and the levels' depths err with it. The edges' error also passes into the formation energies of charged states, and of those with a shallow or localised carrier.", "The remaining notes are on the crystal's structure and ground state.", "In a wide-gap oxide of Ti, V, Nb, Ta, Mo or W, the gap in r²SCAN is typically 0 to 15% below the measured edge of absorption, by our tests.", "With spin–orbit coupling a gap in r²SCAN is usually too narrow, so it needn't be nearer the real one than the gap without."], "caution": "Some of these results are doubtful; see the notes after them.", "structure": {"cell": {"a": 5.959, "b": 5.865, "c": 20.567, "beta": 90.74}, "sites": [["Pb", "2a", 0, 0, 0], ["Pb", "2a", 0.0004, 0, 0.204], ["Pb", "2a", -0.0019, 0, 0.7963], ["Pb", "2a", -0.0017, 0, 0.408], ["Pb", "2a", 0.9945, 0, 0.5936], ["Zr", "2a", 0.4425, 0, 0.704], ["Zr", "2a", 0.4457, 0, 0.315], ["Zr", "2a", 0.4443, 0, 0.9077], ["Zr", "2a", 0.4455, 0, 0.1115], ["Ti", "2a", 0.468, 0, 0.5099], ["O", "2a", 0.3956, 0, 0.6049], ["O", "2a", 0.4003, 0, 0.0126], ["O", "2a", 0.4, 0, 0.421], ["O", "2a", 0.3993, 0, 0.8088], ["O", "2a", 0.402, 0, 0.2165], ["O", "4b", 0.1554, 0.2525, 0.5147], ["O", "4b", 0.1613, 0.2368, 0.7122], ["O", "4b", 0.1637, 0.2364, 0.1196], ["O", "4b", 0.1655, 0.2375, 0.3231], ["O", "4b", 0.1624, 0.2363, 0.9157]], "relaxed_in": "r²SCAN", "starting_structure": "a calculated one from the Materials Project"}, "values": {"host_band_gap_eV": 3.99, "stable_charges": [2, 0], "further_charges_may_be_stable": true, "transition_levels": [{"charges": "+2/0", "above_valence_band_eV": 3.0, "below_conduction_band_eV": 0.99}], "formation_energy_with_fermi_level_at_valence_band_top_eV": {"+2": -3.12, "+1": -0.03, "0": 2.88}, "formation_energy_with_fermi_level_in_mid_gap_eV": 0.87, "growth_for_these_energies": {"favours_the_defect": "most", "chemical_potentials_from_elements_at_0_K_eV": {"O": -2.5}, "in_equilibrium_with": ["the phases into which the crystal would decompose, in its place", "elemental Pb", "solid PbO from the Materials Project"]}, "opposite_growth": {"chemical_potentials_from_elements_at_0_K_eV": {"O": -1.1}, "in_equilibrium_with": ["the phases into which the crystal would decompose, in its place", "O₂ gas at 1000 K and 1 bar"], "adds_to_formation_energy_eV": 1.4}, "capture_of_a_carrier": {"charge_before": 0, "captures": "hole", "zero_phonon_line_eV": 2.9, "relaxation_energy_eV": 0.78, "mean_phonon_energy_meV": 47, "huang_rhys_factor": null, "classical_barrier_to_nonradiative_capture_eV": 1.46, "emission_peak_if_radiative_eV": 2.13, "emission_width_at_300_K_eV": 0.53}}, "ground_state": {"method": "r²SCAN", "program": "our DFT code", "energy_above_hull_meV_per_atom": 34, "magnetic_order": "none"}, "notes_on_the_results": {"notes": ["Charges from +2 to 0 were calculated, in a supercell of 125 atoms whose images lie 9.3 Å apart. There, at one mean-value k-point, away from Γ, VASP relaxed eight defect structures with PBEsol, and then, with r²SCAN, the best at each charge that the defect held. A relaxation stops, often at its first step in the second functional, once it is predicted to gain under 4 meV more in the first or 8 meV in the second, and that gain is counted. One that runs out of steps may have up to 50 meV left. The size correction (after Kumagai and Oba) uses a static permittivity of 22 to 62 by axis. Of three sites it is on the one that is lowest at a charge of +2, by 0.02 and 0.03 eV in PBEsol. Its other charges were started only there, and on another site its levels may differ. Of the ten sites that O has, only three were calculated.", "Aligned by the mean electrostatic potential, HSE06's valence-band top lies 0.44 eV below r²SCAN's, and its conduction-band bottom 0.24 eV above r²SCAN's, whose gap is 3.31 eV with the supercell's settings. These values leave out spin–orbit coupling, which narrows the ground state's gap by 0.20 eV. Unless it is said below, a deep level stays put while those edges move, so its depth changes by that edge's shift.", "The level (+2/0) takes more than one electron at once, but there the charge +1 lies 0.10 eV higher, so near that a negative U isn't shown.", "At a charge of +2, its 2 nearest Zr (at first 2.03 to 2.19 Å away) move about 0.2 Å outwards, and its nearest Pb (at first 2.43 Å away) moves about 0.4 Å outwards. At a charge of 0, its 2 nearest Zr (at first 2.03 to 2.19 Å away) move about 0.15 Å outwards, and its nearest Pb (at first 2.43 Å away) moves about 0.3 Å inwards.", "These energies put the crystal 34 meV per atom above its competing phases of other formulas, so it is taken as level with them, which narrows the chemical potentials' range or fixes them.", "At a charge of 0 the defect can capture a hole from the valence-band top, which frees 2.90 eV. The atoms then move, by 6.4 amu^½ Å in mass-weighted distance, and give 0.78 eV to phonons, so the emission peaks at 2.13 eV. Of that relaxation, 0.18 eV is the correction for the cell's size, mostly for the ions' polarisation beyond it. The motion and its forces are only those within the cell. By the forces that set off that motion, the phonons' mean energy is 47 meV, and so the Huang–Rhys factor is 16. That makes the band 0.45 eV wide at half its height in the cold, and 0.53 eV at 300 K. The two states' parabolas cross 1.5 eV up, which is the classical barrier to capture without light. Any error in HSE06's gap passes into these energies. This capture is at the level (+1/0), 2.90 eV above the valence-band top and 1.09 eV below the conduction-band bottom. That isn't among the levels above, since the state at a charge of +1 misses being stable by 0.10 eV where it comes nearest. In that state, with one unpaired electron and 33% of the atoms' spin on one Pb, its 2 nearest Zr (at first 2.03 to 2.19 Å away) move about 0.15 Å outwards, and its nearest Pb (at first 2.43 Å away) moves about 0.2 Å inwards. Stiff modes rule the phonons' mean energy, and far softer ones the atoms' motion, so that Huang–Rhys factor can't be trusted. The hole is taken from its band's edge, though by this method it first traps itself in this crystal, by perhaps 0.29 eV, which would lower the zero-phonon line by as much. In our tests in GaN, this method's emission peaks were 0.15 to 0.9 eV too low.", "No run was made at a negative charge, since the search stops where PBEsol shows no level of the defect's own for more electrons, so such a state isn't ruled out.", "O₂ is taken as no richer than at 1000 K and 1 bar, and all else is at 0 K. With the Fermi level less than 1.56 eV above the valence-band top its energy is below zero, so it would form until it had pushed the Fermi level back."]}, "run_times": {"this_property": ["Our DFT code, r²SCAN single point (25 atoms, 32 k-points): 38 s on 4 vCPUs (Intel Xeon Platinum 8259CL).", "Our DFT code, HSE06 single point with band energies (25 atoms, 25 k-points, bands at 4 k-points): 3.2 min on 16 vCPUs (AMD EPYC).", "Our DFT code, r²SCAN single point with band energies (25 atoms, 50 k-points, bands at 4 k-points): 32 s on 4 vCPUs (Intel Xeon 6975P-C).", "Our DFT code, r²SCAN DFPT Γ-point phonons, permittivity and Born charges with their ground state (25 atoms, 32 k-points, further k-points of its own for the field's response): 6.8 min on 4 vCPUs (Intel Xeon 6975P-C).", "pydefect, finite-size charge corrections, 10 runs: 3 to 4 s each on 4 vCPUs (AMD EPYC), summing to 37 s.", "Its runs, timed or not, include those on the perfect crystal, and any on an element, but not those behind its hull of competing phases."]}}